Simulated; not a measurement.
{"film": "amorphous In–Ga–Zn oxide (In:Ga:Zn = 2:1:1)", "defect": "one added H", "series": "Added H atoms in amorphous In–Ga–Zn oxide (In:Ga:Zn = 2:1:1), from site to site", "method": "Plane-wave PAW DFT in our DFT code, at the one k-point (¼, ¼, ¼) and at the film's own fixed lattice. r²SCAN found the structures, with the middle of a smooth cutoff at 330 eV in the searches and then at 540 eV. HSE06, DD-PBE0 and HISS are single points at those structures, at 510 eV. DD-PBE0 has 1/ε∞ = 0.267 of exact exchange, by the film's calculated ε∞, and HISS is a double range-separated hybrid. An even number of electrons was relaxed without spin, and then tested for a lower magnetic state in r²SCAN, but in the hybrids only at saddles with a narrow gap. \"HSE06, relaxed\" is no single point, but has each structure converged again in HSE06. At each charge DFT relaxed starting structures about the site, and for a full shell that stayed there a learned potential proposed more. The lowest form at the site was taken, which needn't be the lowest in the cell. Where hops were searched, it then settled, step by step, into any lower minimum that it reaches with its electrons kept, either over less than 0.2 eV or, if that minimum is no hop away, by a way no higher than its lowest hop. Values are for the settled form unless they say otherwise. H was searched throughout one sphere, of radius 3.5 Å about an O, so its forms lie at different places. At +1 it's a hydroxyl. At −1 it was searched as H⁻ on metal, and separately as a hydroxyl beside two electrons that metals trap within 4.2 Å of the H, and a level takes the lower of those in each method unless it says otherwise. That second search mostly began by drawing two metals together as the O between them made way. It had no learned potential, hops or settling, so how fast its form arises is unknown, and charge 0 wasn't started from it. A formation energy has the Fermi level at the conduction edge, counts O from ½O₂ and H from ½H₂ at rest, and has Kumagai and Oba's correction for a charge's images. A level (q/q′) is the Fermi level at which those charges tie. Levels are counted from the same method's conduction edge in the perfect cell, with its atoms at rest, so a negative one is in the gap and a positive one in the band. That edge is at Γ, from a 2×2×2 mesh. Electrons that spread over more than a quarter of the atoms are the band's, and give no value. Atoms' shares and charges, lengths and harmonic wavenumbers are r²SCAN's. A free energy adds the ideal gas and three modes for each atom that comes or goes, and no other change in the film's vibrations or edges. To see whether the glass itself had relaxed, each full shell's form was undone, with any missing O put back in the best of up to 25 holes. A form one hop away wasn't, and may include such a gain. It's the end of one of the lowest few hops, and others may end lower. In, Ga and Zn count as bonded to O within 2.65, 2.35 and 2.5 Å, and to H within 2.45, 2.2 and 2.25. A bond to O is broken or made if it passes that by 0.15 Å on both sides. Coordinates are in Å from the O, the vacant site, the H or the middle of two H.", "film's_making": "The film is modelled by 8 cubic, periodic and stoichiometric cells of 171 atoms, with no surface and no hydrogen of their own. A learned potential cooled each from a melt, at 10 K/ps from 1,900 to 700 K, at no pressure. r²SCAN relaxed the cells to zero pressure, though a cube keeps a shear stress of about 1 GPa, and aged them: it put a vacancy (neutral, and +2) or a proton at each O, or a hydride beside each metal atom, relaxed, undid that and relaxed again, and kept any form that was over 0.04 eV lower with no O–O or metal–metal bond. A wider search can still find lower ones. A sputtered or ALD film isn't made so, and its structure may differ.", "known_errors": "At 34 sites r²SCAN's search was repeated with twice the effort and another seed. Of their 60 forms, 49 kept their energy within 0.05 eV. Seven came out lower, by up to 0.4 eV (about 30% of r²SCAN's gap), and four higher, by up to 0.75. Forms in five compositions were relaxed again in cells eight times as large, in r²SCAN at the lower cutoff and with no new search. Some bare vacancies then gave their electrons to the band, and fell by 0.4 to 1.5 eV (30% of r²SCAN's gap or more), so the small cell can hold forms that a film wouldn't. They were all three neutral ones whose filled level lay within 0.3 eV of the conduction edge, three of 13 from there to 0.7, and seven of nine at +1 within 0.6, but none of 13 deeper forms. With electrons kept at the defect, 39 levels moved by 0.05 eV (root mean square; 4% of that gap), and 81 formation energies by 0.06, but 20 others, in which more than five atoms move over 0.5 Å, by 0.18 (15%). At the same structures, 16 r²SCAN levels differed in VASP by 0.04 eV, and 40 formation energies by 0.07 (root mean squares; 3 and 5% of the gap). From each method's conduction edge, 29 levels lay on average 0.57 eV higher in r²SCAN than in the RPA with G₀W₀'s edge, and 0.40 higher in HSE06 (19 and 14% of G₀W₀'s gap). DD-PBE0's and HISS's differed from the RPA's by 2 and 5% of it (root mean squares), though their gaps are 17% wider. Those tests were made before the hydroxyl was searched at −1. With about twice the starts its energy stayed within 0.05 eV at 17 of 24 sites, fell at six, by up to 0.3 eV (about 25% of r²SCAN's gap), and rose at one, by 0.4. A site then also starts from the whole cell's other minima, which lowered about one in eight, by a median of 0.3 eV and up to 1.2. Others may be missed by as much. In cells eight times as large, 20 forms with two electrons trapped beside one H were relaxed again too. Five of the nine whose filled level lay over r²SCAN's conduction edge or within 0.3 eV of it gave them to the band, but none of 11 deeper ones. With their electrons kept, their levels moved by 0.05 eV (root mean square; 3% of r²SCAN's gap). With the hydroxyl, 13 r²SCAN levels differed in VASP by 0.02 eV (2% of the gap), and 11 lay on average 0.57 eV over the RPA's, HSE06's 0.36 over, DD-PBE0's 0.04 under and HISS's 0.06 over (19, 12, 1 and 2% of G₀W₀'s gap). The correction for images puts its whole charge at the H, which by a model of two point charges lowers its level by about 0.02 eV.", "lab_check": "We found no measured thermodynamic level or formation energy of this defect in an amorphous film, so those and their trends with composition are unchecked. r²SCAN and HSE06 make H a shallow donor in crystalline ZnO, In₂O₃ and β-Ga₂O₃, as H or muonium is observed to be, while DD-PBE0 and HISS put its (+1/−1) level 0.3 eV under β-Ga₂O₃'s conduction edge. In dense amorphous InGaZnO₄ each method makes the lowest H⁺ stabler than the lowest H⁻ up to the conduction edge, in all eight cells, and in HSE06 no neutral atom was stable at any of 58 sites, as measured carriers and muons imply. A hydroxyl beside two trapped electrons, which was searched after that check, is stabler than the cell's lowest H⁺ at the edge in one of them in DD-PBE0 and HISS, and in none in r²SCAN or HSE06. With no bar set, H⁻'s filled level there (at the 50 or so sites where it stood out from the valence band) was on average 27% shallower in HSE06 than a measured state that grows with H but may be OH's, and 3 to 6% deeper in HISS and DD-PBE0. Five of hydrogen's harmonic wavenumbers in crystalline ZnO and In₂O₃ were 5.3% from measured ones in r²SCAN (root mean square, with the stretches' anharmonicity taken out), which just misses our bar of 5%. HSE06's gap of amorphous InGaZnO₄ is 21% under measured ones, and DD-PBE0's and HISS's are 8 to 9% over.", "cell": {"atoms": "In36 Ga18 Zn18 O99", "side_Å": 13.0, "film's_density_g/cm³": 6.1}, "site": "cell 4, site 151, an O that was chosen at random, apart from its cell's others", "cell's_gap_eV": {"r²SCAN": 1.24, "HSE06": 2.34, "DD-PBE0": 3.2, "HISS": 3.27, "HSE06, relaxed": 2.38}, "calculated_static_permittivity_in_the_correction": 13.8, "charges": [{"charge": "+1", "starting_structures": "57, of which 15 went to another place or bonding", "hydrogen_is": "a hydroxyl", "hydrogen": [{"nearest_O_Å": 0.993, "next_O_Å": 1.77, "between_those_O_Å": 2.75, "nearest_O's_metals": "Zn at 2.01 Å (4 O), In at 2.29 Å (6 O), In at 2.40 Å (5 O)", "Bader_charge_e": 0.59}], "from_the_chosen_site_Å": 3.39, "film's_change": {"furthest_move": "O by 0.63 Å", "move_over_0.5_Å": "1 O", "bonds_broken": "1 In–O and 1 Zn–O", "bonds_made": "1 Zn–O"}, "atoms_within_3.5_Å_xyz": "H 0.00 0.00 0.00; O -0.68 -0.66 0.30; O 1.31 1.18 -0.16; Zn -0.41 -0.11 2.21; Zn -0.18 2.01 -1.17; In 0.44 -2.53 -0.40; O 2.29 -1.51 0.18; Ga 2.76 0.09 -0.57; O -0.12 1.84 2.28; In -2.98 -0.27 -0.29; O -2.26 1.17 -1.64; O 0.13 0.99 -2.93; Zn 1.63 2.23 1.43; O 1.06 -0.80 3.17; Ga 1.23 -0.49 -3.22; Ga -1.67 2.62 1.56; O -2.99 1.36 1.17; O 0.67 -2.18 -2.64", "H's_wavenumbers_cm⁻¹": [3179, 1089, 971], "formation_energy_eV": {"r²SCAN": -0.64, "HSE06": -0.5, "DD-PBE0": -0.14, "HISS": -0.17, "HSE06, relaxed": -0.45}, "of_which_the_images'_correction_in_r²SCAN_eV": 0.1, "to_add_for_a_free_energy_eV": {"for its H, against 0.05 bar of H₂": {"100 °C": 0.44}}}, {"charge": "0", "searched_without": "any start from the hydroxyl beside trapped electrons, which with one electron may be a form too, and the lowest", "starting_structures": "2, of which 2 gave electrons to the conduction band", "no_form": "r²SCAN found none here, and the hybrids weren't tried."}, {"charge": "−1", "searched_as": "H⁻ on metal", "starting_structures": "45, of which 7 went to another place or bonding and 12 gave electrons to the conduction band", "hydrogen_is": "H on metal", "hydrogen": [{"nearest_O_Å": 2.431, "its_metals": "Zn at 1.72 Å (4 O), Zn at 1.81 Å (5 O), In at 2.07 Å (5 O)", "Bader_charge_e": -0.46}], "from_the_chosen_site_Å": 2.63, "film's_change": {"furthest_move": "O by 0.62 Å", "move_over_0.5_Å": "1 O"}, "atoms_within_3.5_Å_xyz": "H 0.00 0.00 0.00; Zn 0.35 1.63 0.43; Zn -1.37 -0.51 1.07; In 0.93 -0.31 -1.82; O 0.03 1.74 -1.70; O 1.79 -1.67 -0.42; O -1.08 -2.32 0.01; O -1.20 1.41 1.78; O 1.78 1.08 1.64; O -2.64 -0.03 -0.61; O 0.01 -1.38 2.56; O -0.89 -0.99 -2.82; In 0.73 -2.91 0.91; O 2.88 0.50 -1.28; In -2.13 1.51 -1.95; Ga 1.44 -0.27 2.96; Ga 3.26 -0.59 0.27; In -2.29 -1.99 -1.67", "H's_wavenumbers_cm⁻¹": [1320, 1219, 761], "highest_filled_Kohn–Sham_level_with_over_8%_on_H,_where_near_or_over_the_valence_edge_eV": {"r²SCAN": -0.53, "HSE06": -1.41, "DD-PBE0": -2.24, "HISS": -2.16, "HSE06, relaxed": -1.52}, "formation_energy_eV": {"r²SCAN": 1.76, "HSE06": 1.67, "DD-PBE0": 1.31, "HISS": 1.38, "HSE06, relaxed": 1.63}, "of_which_the_images'_correction_in_r²SCAN_eV": 0.09, "a_lower_form_one_hop_away": {"hop": "H moves among the metals", "barrier_in_r²SCAN_eV": 0.44, "formation_energy_eV": {"r²SCAN": 1.27, "HSE06": 1.09, "DD-PBE0": 0.71, "HISS": 0.68, "HSE06, relaxed": 1.06}}, "to_add_for_a_free_energy_eV": {"for its H, against 0.05 bar of H₂": {"100 °C": 0.32, "250 °C": 0.44}}}, {"charge": "−1", "searched_as": "a hydroxyl beside two trapped electrons", "starting_structures": "93, of which 4 went to another place or bonding and 66 gave electrons to the conduction band", "hydrogen_is": "a hydroxyl", "hydrogen": [{"nearest_O_Å": 0.98, "next_O_Å": 1.97, "between_those_O_Å": 2.88, "nearest_O's_metals": "Ga at 2.03 Å (5 O), In at 2.30 Å (4 O)", "Bader_charge_e": 0.61}], "trapped_electrons": {"of_the_highest_filled_level": "In with 4 O has 18% (and gains 0.51 e), In with 4 O has 17% (and gains 0.59 e)", "closest_of_those_metals": "In–In at 2.89 Å, against 5.12 in the perfect film"}, "from_the_chosen_site_Å": 2.76, "film's_change": {"furthest_move": "In by 2.02 Å", "move_over_0.5_Å": "2 In, 1 Zn and 1 O", "bonds_broken": "4 In–O, 1 Ga–O and 2 Zn–O", "bonds_made": "3 In–O, 1 Ga–O and 2 Zn–O"}, "atoms_within_3.5_Å_xyz": "H 0.00 0.00 0.00; O 0.58 0.63 -0.48; O -1.02 -1.67 0.21; Ga 1.73 -0.66 -1.54; O -2.16 1.02 -0.47; Ga -2.51 -0.78 -0.42; O -0.72 1.61 2.05; In 1.07 2.23 1.11; Ga -1.06 2.10 -1.52; O 0.33 -1.71 -2.19; O 2.64 -1.22 0.02; O 0.72 -1.55 2.60; Ga -0.14 -3.03 -0.80; Zn -0.91 -2.38 1.98; O -1.01 0.85 -3.12", "H's_wavenumbers_cm⁻¹": [3469, 1011, 792], "trapped_electrons'_Kohn–Sham_level_eV": {"r²SCAN": -0.15, "HSE06": -0.69, "DD-PBE0": -1.45, "HISS": -1.17}, "formation_energy_eV": {"r²SCAN": 1.44, "HSE06": 1.2, "DD-PBE0": 0.84, "HISS": 0.88}, "of_which_the_images'_correction_in_r²SCAN_eV": 0.11, "to_add_for_a_free_energy_eV": {"for its H, against 0.05 bar of H₂": {"100 °C": 0.44}}, "relaxed_at_+1,_in_r²SCAN_at_the_lower_cutoff": {"over_the_form_given_at_+1_eV": 0.25, "film's_furthest_atom_from_its_first_place_Å": 0.71}}], "level_(+1/−1)_from_the_conduction_edge_eV": {"r²SCAN": 1.04, "HSE06": 0.85, "DD-PBE0": 0.49, "HISS": 0.53}, "that_level_with_each_form_at_−1_eV": {"searched as H⁻ on metal": {"r²SCAN": 1.2, "HSE06": 1.09, "DD-PBE0": 0.73, "HISS": 0.78, "HSE06, relaxed": 1.04}, "searched as a hydroxyl beside two trapped electrons": {"r²SCAN": 1.04, "HSE06": 0.85, "DD-PBE0": 0.49, "HISS": 0.53}}, "that_level_with_the_lower_forms_one_hop_away_eV": {"r²SCAN": 0.95, "HSE06": 0.8, "DD-PBE0": 0.43, "HISS": 0.43, "HSE06, relaxed": 0.76}, "stable_charge_at_the_conduction_edge,_before_any_hop": {"r²SCAN": "+1", "HSE06": "+1", "DD-PBE0": "+1", "HISS": "+1"}, "those_methods_agree_on_it": true, "repeats": [{"method": "Exact exchange with RPA correlation in our DFT code, on r²SCAN's orbitals, with a screening cutoff of 200 eV and at the same k-point and structures. The program warns of so coarse a mesh, but in one InGaZnO₄ cell a 2×2×2 one moved a level and two barriers by under 0.01 eV (about 1% of a barrier). The gap and the edge are G₀W₀'s, on r²SCAN, with a 2×2×2 mesh and a screening cutoff of 100 eV, and the images' correction is r²SCAN's.", "cell's_gap_eV": 2.73, "level_(+1/−1)_with_the_first_form_at_−1,_from_the_conduction_edge_eV": 0.69}], "notes": ["In the second form at −1, in r²SCAN, the highest filled level lies over the conduction edge or within 0.3 eV of it, so in a larger cell the band may take its electrons.", "In the second form at −1, relaxing in HSE06 led to another structure, with a move of 0.9 Å, so that has no value."], "note_on_the_runs": "A run of rough relaxations has up to four, with the time of all and the steps of the longest.", "run_times": ["rough r²SCAN relaxations of a search, in our DFT code, 32 runs (171 to 172 atoms): 51 to 778 s each on 8 vCPUs (AMD EPYC, Intel Xeon).", "relaxations with a learned potential, and not DFT, 2 runs (172 atoms): 5 to 6 s each on one shared H100.", "r²SCAN relaxation and single point, in our DFT code, 3 runs (172 atoms): 193 to 378 s each on 8 vCPUs (AMD EPYC).", "single points in HSE06, DD-PBE0, HISS, with the search for lower states, in our DFT code, 3 runs (171 to 172 atoms): 39 to 56 s each on one H200.", "HSE06 relaxation and single point, in our DFT code, 3 runs (171 to 172 atoms): 27 to 30 s each on one H200.", "r²SCAN force constants by finite differences, in our DFT code, 3 runs (172 atoms): 224 to 834 s each on 8 vCPUs (AMD EPYC).", "the molecule H₂ in each method, in our DFT code (2 atoms): 179 s on 8 vCPUs (AMD EPYC).", "rough r²SCAN relaxations of a search, in our DFT code, 26 runs (171 to 172 atoms): 199 to 2,669 s each on 4 vCPUs (AMD EPYC, Intel Xeon).", "single points in HSE06, DD-PBE0, HISS, with the search for lower states, in our DFT code (172 atoms): 43 s on one H100.", "HSE06 relaxation and single point, in our DFT code (172 atoms): 31 s on one H100.", "single point with r²SCAN, then GW, in our DFT code (171 atoms): 45 s on one H200.", "single point with r²SCAN, then the RPA, in our DFT code, 2 runs (172 atoms): 90 to 94 s each on one H200.", "r²SCAN relaxation and single point, in our DFT code (171 atoms): 14 s on one H200.", "single points in r²SCAN, HSE06, DD-PBE0, HISS, with the search for lower states, in our DFT code (171 atoms): 123 s on one H200.", "single points in HSE06, with the search for lower states, in our DFT code (171 atoms): 37 s on one H200."]}